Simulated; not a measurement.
{"formula": "Ti3Te4", "space_group": "C2/m", "property": "phonon spectrum", "method": {"name": "harmonic phonons by finite displacements in r²SCAN+rVV10", "program": "The DFT code for the forces and phonopy 4.13 for the interpolation, with our own scripts for the force constants and sums"}, "notes": ["The force constants are from frozen waves at 6 distinct wavevectors, on a superlattice that is at least 7 Å across.", "The electrons are smeared by 0.15 eV, which weakens any anomaly that comes from the Fermi surface.", "The zone's boundary is listed only where a wave doubles the cell.", "The forces are those of its calculated ferrimagnetic order at 0 K.", "The k-points can move a metal's low modes far: in our tests a denser mesh raised one by half in one metal, and made a large imaginary one real in another.", "The spectrum is that of this magnetic state, and weak moments that the real metal lacks could hide an instability.", "The dispersion's lines are in the reciprocal axes of the conventional cell, and run from Γ up to the wave that doubles the primitive cell. A point with * is interpolated, which is least sure for the lowest branches, and can make a real mode imaginary. On a superlattice under 10 Å across, a low mode with * can be off by half or more, as one was in our test of HfVGe.", "r²SCAN can invent an imaginary mode in a magnetic metal: in our test it gave a stable ferromagnet (hcp Co) a large one, in two programs.", "A negative frequency is an imaginary one.", "Wavevectors q are in the reciprocal axes of the conventional cell.", "The values leave out spin–orbit coupling.", "The remaining notes are on the crystal's structure and ground state.", "r²SCAN+rVV10 can give a metal moments that are too large, or that the real one lacks, and can choose the wrong order."], "caution": "Some of these results are doubtful; see the notes after them.", "structure": {"cell": {"a": 14.501, "b": 3.855, "c": 6.981, "beta": 117.95}, "sites": [["Ti", "2a", 0, 0, 0], ["Ti", "4i", 0.2505, 0, 0.298], ["Te", "4i", 0.1091, 0, 0.4516], ["Te", "4i", 0.3635, 0, 0.0312]], "relaxed_in": "r²SCAN+rVV10", "starting_structure": "a calculated one from the Materials Project"}, "values": {"has_imaginary_modes": null, "most_imaginary_frequency_cm-1": null, "most_imaginary_at": null, "highest_frequency_cm-1": null, "optical_frequencies_at_gamma_cm-1": null, "frequencies_at_zone_boundary_cm-1": null, "dispersion_cm-1": null, "density_of_states": null, "mean_frequency_cm-1": null, "zero_point_energy_meV_per_atom": null, "vibrational_entropy_J_per_K_mol_atoms": null, "isochoric_heat_capacity_J_per_K_mol_atoms": null}, "ground_state": {"method": "r²SCAN+rVV10", "program": "dft", "energy_above_hull_meV_per_atom": 0, "magnetic_order": "ferrimagnetic"}, "notes_on_the_results": {"notes": ["Harmonic force constants are symmetric, but those from this crystal's frozen waves depart from that by up to 2.5 eV/Å², where under 0.01 is usual. So the waves' forces are unsound, perhaps because the electrons didn't keep one state as the atoms moved, and they don't show whether the crystal would distort. None of the spectrum's numbers counts as a value.", "The imaginary modes weren't calculated again with more k-points, although too few can make one where the bands are steep.", "There are imaginary modes at 4 of the 6 wavevectors that were calculated. The lowest calculated mode is 238i cm⁻¹ at q = (1/2, 1/2, 1/2). It has 51% of its kinetic energy on Ti and 49% on Te. Ti moves furthest.", "The sums over the modes don't count as values, since they need every mode to be real. With every imaginary mode, which is 6.9% of all, taken as a real one of the same size, the sums over the zone give a mean frequency of 150 cm⁻¹, a zero-point energy of 27.8 meV per atom, and at 298 K an entropy of 36.9 and a heat capacity of 23.7 J/(K·mol of atoms)."], "on_the_method": {"known_error": "This calculation's forces are unsound, so the errors that the method had in our tests don't apply to it."}}, "run_times": {"this_property": ["r²SCAN+rVV10 single point, 65 runs (spin-polarised): from 32 s (7 atoms, 512 k-points) to 7.0 min (14 atoms, 256 k-points) on 16 vCPUs (AMD EPYC), summing to 4.1 h.", "phonopy, phonon spectrum and thermal properties from given force constants (7 atoms): 2 s on 4 vCPUs (AMD EPYC).", "phonopy, phonon density of states from given force constants (7 atoms): 1 s on 4 vCPUs (AMD EPYC).", "phonopy, phonon dispersion from given force constants (7 atoms): 2 s on 4 vCPUs (AMD EPYC).", "Together these used 66 vCPU-hours."]}}